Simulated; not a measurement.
{"formula": "Y3MgGa", "space_group": "Cmcm", "property": "magnetic ground state among collinear orders", "method": {"name": "r²SCAN", "program": "dft", "known_error": "On metals with no moment on V to Ni or in an f shell in our tests, it told rightly whether a magnet has a net moment or is an antiferromagnet in 4 of 7, gave moments to 7 of 18 that have no magnetic order, and made weak magnets' moments several times too large. Its competing phases and elements may have used any of our builds. Put on one zero, their energies agreed within 0.13 meV per atom in nine of ten, but about one magnetic run in fifty ended in another state."}, "notes": ["The moments are spins alone, and a site's is that within a sphere whose radius is about 0.4 of its atom's shortest bond.", "A label such as Y1 counts that element's sites, in the structure's order."], "caution": "Some of these results are doubtful; see the notes after them.", "values": {"magnetic_order": "antiferromagnetic", "kind_of_order_is_decided_in_this_method": true, "net_moment_μB_per_formula_unit": 0.0, "site_moments_μB": {"Y1": [0.32, -0.32], "Y2": [0.05, -0.05]}, "list_of_orders": [{"order": "the ground state's order (spins opposed in half of the Y1–Y1 pairs at 5.12 Å)", "energy_meV_per_magnetic_atom": -41}, {"order": "spins opposed in half of the Y3–Y3 pairs at 5.12 Å", "energy_meV_per_magnetic_atom": -16.9}, {"order": "no moments", "energy_meV_per_magnetic_atom": 0}]}, "structure": {"cell": {"a": 5.146, "b": 19.874, "c": 5.179}, "sites": [["Y", "4c", 0, 0.0631, 0.25], ["Y", "4c", 0, 0.2496, 0.25], ["Y", "4c", 0, 0.4354, 0.25], ["Mg", "4c", 0, 0.843, 0.25], ["Ga", "4c", 0, 0.6603, 0.25]], "relaxed_in": "r²SCAN", "starting_structure": "a calculated one from the Alexandria database"}, "ground_state": {"method": "r²SCAN", "program": "dft", "energy_above_hull_meV_per_atom": 64}, "notes_on_the_results": {"notes": ["By their coarse meshes of k-points, the list's energies can be several meV off.", "Spins are parallel out to 3.60 Å, and opposed in all of the Y1–Y1 pairs at 5.15 Å and in none at 5.18 Å. Only some starts reach its moments, and DFT often gives such a metal moments that the real one lacks, so this one's may not be real.", "This is the lowest state found from nine collinear starts. The list's distances and energies, per magnetic atom, are from rougher runs with fewer k-points, on the structure relaxed from parallel spins. With the two compared states relaxed and with the full k-points, this state lies 61 meV per magnetic atom below the state without moments. The atoms that count as magnetic here are 1/3 of the Y."]}}